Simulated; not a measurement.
{"material": "amorphous Hf₇₀Al₃₀ oxide", "family": "amorphous high-κ oxides", "design": {"base": "Hf", "second": "Al", "second_percent": 30, "third": null, "third_percent": 0, "fourth": null, "fourth_percent": 0, "nitrogen": 0}, "nominal_atomic_percent": {"Al": 10.53, "Hf": 24.56, "O": 64.91}, "method": "One cell of this glass, which learned potentials quenched from the melt and DFT then relaxed. One cell's values scatter about the glass's. Springs kept the hot anions from pairing. So fast a quench leaves more disorder than a real glass has, and the composition may really crystallise or unmix. VASP then calculated the cells in r²SCAN+rVV10 at one k-point, without spin. A cell counts as relaxed if no force is over 0.15 eV/Å. A learned potential proposes how the ions follow a strain or a field, and directions in which it slides are pinned. That can leave one cell's modulus a fifth too high. The moduli are Voigt's averages, an upper bound. Neighbours are counted within 1.32 times the cation's usual distance to its three nearest anions, and their means are over the cations. The mean bond length averages each kind of bond's median. The formation energy is from the elements' crystals and molecules, whose runs had their own cutoff and k-meshes, with no correction. The electrons' responses are plain r²SCAN's. The spectrum is of independent electrons on a finer mesh, with the empty bands raised by HSE06's shift. Tauc's line is fitted where α is 30,000 to 200,000 per cm, and no gap is given where it ends well below the cells' lowest transitions. The index is at 633 nm, from ε∞ in a finite field, with that spectrum's dispersion.", "check_against_measurements": {"summary": "Against measurements on dense films and bulk glasses of oxides and oxynitrides, this method's mean error, and its root-mean-square error in a change, were: density 1% low and 5% (45 cases); Young's modulus 18% low and 21% (29 cases); index 1% high and 3% (34 cases); dielectric constant κ 3% low and 37% (76 cases); Tauc gap 13% low and 23% (31 cases, and 1 with no value). Over amorphous materials of all sorts, they were 1% high and 2% for 50 bond lengths, and 1% high and 13% for 53 coordination numbers. No formation energy or thermal conductivity was compared.", "properties": {"density": {"bar": "met", "least_change_taken_as_resolved": "12%"}, "Young's modulus": {"bar": "missed, with an error in a change of 21% (23% among films), against a bar of 11% and 64% for predicting no change", "least_change_taken_as_resolved": "26%"}, "refractive index": {"bar": "missed, with an error in a change of 4.1% among films, against a bar of 3.5% and 19% for predicting no change", "least_change_taken_as_resolved": "7%"}, "dielectric constant κ": {"bar": "missed, with an error in a change of 37% (45% among films), against a bar of 15% and 90% for predicting no change", "least_change_taken_as_resolved": "57%"}, "Tauc gap": {"bar": "missed, with an error in a change of 23%, against a bar of 9% and 39% for predicting no change", "least_change_taken_as_resolved": "26%"}, "mean bond length": {"bar": "missed, with an error in a change of 2.7% among films, against a bar of 2% and 22% for predicting no change", "least_change_taken_as_resolved": "4%"}, "mean coordination number": {"bar": "missed, with an error in a change of 13% (15% among films), against a bar of 10% and 69% for predicting no change", "least_change_taken_as_resolved": "17%"}}}, "atoms_in_the_cell": {"Al": 10, "Hf": 24, "O": 63}, "density_g_per_cm3": 8.067, "youngs_modulus_gpa": 161.389, "mean_coordination": 5.912, "mean_bond_length_angstrom": 2.04, "formation_energy_ev_per_atom": -3.6, "static_dielectric_constant": 16.536, "refractive_index": 1.991, "tauc_gap_ev": 5.56, "bulk_modulus_gpa": 131.626, "shear_modulus_gpa": 62.281, "electronic_dielectric_constant": 3.863, "hse06_gap_between_levels_at_gamma_ev": 5.725, "failures": [], "structure_from_the_learned_potential": {"cubic_cell_side_angstrom": 10.473, "positions_angstrom": {"Al": [[10.009, 9.435, 2.124], [6.888, 0.707, 5.818], [0.878, 0.176, 5.748], [6.262, 3.585, 10.381], [6.151, 6.1, 4.756], [4.049, 8.191, 6.939], [1.807, 6.144, 8.255], [0.035, 4.313, 3.138], [7.436, 8.874, 3.85], [0.762, 8.57, 7.885]], "Hf": [[6.972, 3.49, 6.839], [5.38, 7.018, 1.494], [8.807, 0.406, 8.135], [4.51, 4.025, 3.217], [7.759, 7.967, 6.92], [1.503, 1.431, 8.392], [3.694, 1.839, 5.672], [6.956, 1.921, 3.161], [3.115, 9.087, 9.975], [4.319, 1.485, 0.645], [9.545, 2.121, 0.901], [5.984, 6.478, 9.115], [2.199, 7.016, 2.219], [7.891, 4.943, 1.802], [9.579, 4.966, 5.937], [5.445, 0.504, 8.434], [0.056, 7.603, 4.528], [9.153, 7.458, 9.961], [2.38, 4.956, 5.567], [2.26, 4.052, 0.768], [6.905, 9.894, 0.696], [1.766, 1.196, 2.61], [3.783, 3.778, 8.39], [4.624, 9.615, 3.696]], "O": [[8.107, 3.53, 0.26], [5.703, 7.385, 7.309], [8.827, 3.412, 2.766], [2.95, 3.375, 4.459], [1.494, 9.911, 8.918], [7.187, 9.972, 9.122], [6.882, 7.698, 5.0], [2.39, 0.578, 6.543], [2.332, 3.021, 7.151], [9.117, 8.952, 3.615], [9.412, 8.921, 8.221], [0.662, 0.725, 4.156], [7.942, 9.869, 6.355], [1.816, 6.553, 4.382], [0.84, 8.422, 2.801], [10.41, 0.968, 7.031], [5.195, 0.505, 6.314], [3.743, 5.527, 1.885], [6.293, 5.377, 0.454], [4.291, 3.553, 10.409], [0.382, 7.078, 8.928], [6.091, 1.803, 10.03], [1.13, 5.288, 1.989], [4.166, 8.549, 5.243], [7.277, 5.07, 5.636], [6.385, 5.856, 2.988], [8.069, 0.929, 1.665], [4.513, 5.408, 4.742], [6.013, 4.413, 8.617], [6.414, 8.643, 2.427], [2.36, 5.057, 9.513], [4.264, 9.382, 8.192], [3.281, 2.673, 2.034], [6.827, 7.785, 0.116], [0.179, 0.471, 1.582], [5.555, 0.668, 2.076], [6.631, 10.417, 4.193], [0.498, 4.003, 4.826], [9.563, 5.814, 3.79], [8.861, 3.777, 7.298], [0.648, 8.903, 6.04], [3.661, 1.477, 8.942], [7.166, 1.517, 7.542], [7.564, 2.21, 5.139], [6.138, 3.37, 1.967], [9.143, 6.116, 0.901], [9.768, 1.394, 9.533], [7.927, 6.689, 8.525], [2.791, 0.17, 1.034], [1.546, 2.612, 10.049], [1.959, 7.817, 0.472], [0.85, 5.507, 6.858], [4.403, 7.256, 10.119], [0.697, 2.928, 2.035], [9.261, 7.018, 6.075], [3.416, 5.454, 7.279], [2.458, 7.753, 7.745], [3.316, 0.568, 3.925], [3.927, 8.162, 2.449], [5.259, 2.44, 4.19], [4.966, 10.01, 10.415], [4.919, 3.015, 6.852], [8.975, 9.034, 0.759]]}}, "structure_relaxed_by_dft": {"cubic_cell_side_angstrom": 10.461, "positions_angstrom": {"Al": [[9.998, 9.439, 2.124], [6.889, 0.712, 5.812], [0.872, 0.168, 5.732], [6.261, 3.584, 10.377], [6.122, 6.102, 4.77], [4.04, 8.192, 6.915], [1.814, 6.133, 8.245], [0.031, 4.315, 3.134], [7.424, 8.868, 3.852], [0.762, 8.556, 7.874]], "Hf": [[6.959, 3.488, 6.849], [5.378, 7.011, 1.491], [8.797, 0.404, 8.122], [4.513, 4.02, 3.215], [7.75, 7.959, 6.912], [1.491, 1.429, 8.383], [3.692, 1.827, 5.659], [6.967, 1.914, 3.157], [3.117, 9.069, 9.977], [4.313, 1.489, 0.646], [9.556, 2.127, 0.886], [5.973, 6.469, 9.102], [2.196, 7.017, 2.233], [7.879, 4.94, 1.819], [9.567, 4.948, 5.941], [5.43, 0.506, 8.416], [0.037, 7.597, 4.52], [9.153, 7.453, 9.951], [2.375, 4.948, 5.56], [2.26, 4.065, 0.778], [6.899, 9.886, 0.686], [1.767, 1.202, 2.608], [3.773, 3.766, 8.392], [4.635, 9.623, 3.657]], "O": [[8.098, 3.525, 0.27], [5.689, 7.377, 7.294], [8.822, 3.401, 2.763], [2.947, 3.363, 4.452], [1.503, 9.892, 8.906], [7.176, 9.952, 9.098], [6.889, 7.683, 4.994], [2.386, 0.565, 6.523], [2.334, 3.007, 7.142], [9.102, 8.938, 3.603], [9.405, 8.913, 8.215], [0.642, 0.694, 4.132], [7.944, 9.859, 6.338], [1.796, 6.549, 4.375], [0.839, 8.422, 2.797], [10.399, 0.964, 7.013], [5.194, 0.498, 6.294], [3.732, 5.515, 1.883], [6.291, 5.379, 0.454], [4.292, 3.55, 10.407], [0.386, 7.063, 8.911], [6.086, 1.8, 10.02], [1.122, 5.291, 1.992], [4.185, 8.546, 5.213], [7.251, 5.062, 5.637], [6.35, 5.84, 2.998], [8.068, 0.931, 1.65], [4.487, 5.407, 4.747], [6.004, 4.401, 8.616], [6.407, 8.635, 2.427], [2.361, 5.048, 9.505], [4.252, 9.371, 8.181], [3.28, 2.677, 2.039], [6.807, 7.785, 0.117], [0.185, 0.479, 1.56], [5.554, 0.663, 2.076], [6.635, 10.414, 4.186], [0.501, 3.999, 4.818], [9.53, 5.801, 3.783], [8.843, 3.78, 7.325], [0.63, 8.888, 6.036], [3.649, 1.475, 8.944], [7.155, 1.511, 7.528], [7.562, 2.217, 5.136], [6.135, 3.367, 1.963], [9.127, 6.104, 0.898], [9.777, 1.394, 9.507], [7.91, 6.694, 8.525], [2.791, 0.163, 1.052], [1.552, 2.609, 10.047], [1.942, 7.806, 0.476], [0.849, 5.482, 6.86], [4.394, 7.253, 10.109], [0.7, 2.934, 2.036], [9.254, 6.995, 6.081], [3.413, 5.446, 7.276], [2.45, 7.74, 7.71], [3.313, 0.575, 3.912], [3.923, 8.16, 2.426], [5.262, 2.434, 4.183], [4.963, 10.011, 10.402], [4.916, 2.991, 6.86], [8.963, 9.027, 0.76]]}}, "run_times": ["melt and quench on the learned potential PET-MAD-S 1.6 (with VASP's single points, to correct its pressure), 6 runs (97 to 102 atoms): 4,516 to 12,273 s each on 4 vCPUs (AMD EPYC).", "r²SCAN+rVV10 relaxation in VASP, 6 runs (97 to 102 atoms): 303 to 548 s each on 16 vCPUs (AMD EPYC).", "r²SCAN response to a field in VASP, 4 runs (97 atoms): 1,054 to 1,281 s each on 16 vCPUs (AMD EPYC).", "r²SCAN+rVV10 force constants in VASP, 4 runs (97 atoms): 450 to 812 s each on 16 vCPUs (AMD EPYC, Intel Xeon).", "r²SCAN+rVV10 elastic constants in VASP, 5 runs (97 to 100 atoms): 840 to 1,615 s each on 16 vCPUs (AMD EPYC, Intel Xeon).", "HSE06 levels in VASP, 4 runs (97 atoms): 152 to 215 s each on 16 vCPUs (AMD EPYC, Intel Xeon).", "r²SCAN optical spectrum in VASP, 4 runs (97 atoms): 481 to 1,071 s each on 16 vCPUs (AMD EPYC, Intel Xeon).", "r²SCAN+rVV10 elastic constants in VASP, with no result: 1,094 s on 16 vCPUs (AMD EPYC)."]}